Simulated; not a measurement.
{"formula": "C15H13N3O5SZn", "space_group": "P-1", "property": "electric field gradients and quadrupole couplings", "method": {"name": "r²SCAN+rVV10", "program": "dft", "known_error": "In our tests on 74 crystals, 83 quadrupole couplings of various elements lay typically 10% from the measured ones, and within 25% four times in five, though small ones can be far off."}, "notes": ["The gradients are for atoms at rest. Vzz is the tensor's principal value of largest size. A coupling is the size of eQVzz/h, for the isotope's tabulated quadrupole moment Q (Stone, IAEA, INDC(NDS)-0833, 2021). A site's number counts its element's sites in the structure's order.", "Our tests had no ²H, and no ¹⁴N in a molecule. Where water or a CH₃, NH₃ or NH₄ group turns, a measured coupling is an average, and can be far smaller.", "The remaining notes are on the crystal's structure and ground state.", "In a crystal of molecules, the gap in r²SCAN+rVV10 was typically 35 to 45% narrower than by G₀W₀ in our tests."], "caution": "Some of these results are doubtful; see the notes after them.", "values": {"sites": {"N1": {"Vzz_1e21_V_per_m2": -6.69, "asymmetry": 0.05, "Vzz_axis": "at 60° to its shortest bond (to C)", "isotope": "14N", "quadrupole_coupling_size_MHz": 3.31, "highest_NQR_line_MHz": 2.52}, "N2": {"Vzz_1e21_V_per_m2": -6.72, "asymmetry": 0.1, "Vzz_axis": "at 58° to its shortest bond (to C)", "isotope": "14N", "quadrupole_coupling_size_MHz": 3.32, "highest_NQR_line_MHz": 2.57}, "N3": {"Vzz_1e21_V_per_m2": -7.66, "asymmetry": 0.16, "Vzz_axis": "at 59° to its shortest bond (to C)", "isotope": "14N", "quadrupole_coupling_size_MHz": 3.78, "highest_NQR_line_MHz": 2.99}, "H1": {"Vzz_1e21_V_per_m2": 2.85, "asymmetry": 0.02, "isotope": "2H", "quadrupole_coupling_size_MHz": 0.197, "highest_NQR_line_MHz": 0.149}, "H2": {"Vzz_1e21_V_per_m2": 2.86, "asymmetry": 0.0, "isotope": "2H", "quadrupole_coupling_size_MHz": 0.197, "highest_NQR_line_MHz": 0.148}, "H3": {"Vzz_1e21_V_per_m2": 2.89, "asymmetry": 0.06, "isotope": "2H", "quadrupole_coupling_size_MHz": 0.2, "highest_NQR_line_MHz": 0.153}, "H4": {"Vzz_1e21_V_per_m2": 2.83, "asymmetry": 0.07, "isotope": "2H", "quadrupole_coupling_size_MHz": 0.195, "highest_NQR_line_MHz": 0.15}, "H5": {"Vzz_1e21_V_per_m2": 2.73, "asymmetry": 0.05, "isotope": "2H", "quadrupole_coupling_size_MHz": 0.189, "highest_NQR_line_MHz": 0.144}, "H6": {"Vzz_1e21_V_per_m2": 2.77, "asymmetry": 0.08, "isotope": "2H", "quadrupole_coupling_size_MHz": 0.191, "highest_NQR_line_MHz": 0.147}, "H7": {"Vzz_1e21_V_per_m2": 2.82, "asymmetry": 0.09, "isotope": "2H", "quadrupole_coupling_size_MHz": 0.195, "highest_NQR_line_MHz": 0.15}, "H8": {"Vzz_1e21_V_per_m2": 2.82, "asymmetry": 0.03, "isotope": "2H", "quadrupole_coupling_size_MHz": 0.195, "highest_NQR_line_MHz": 0.148}, "H9": {"Vzz_1e21_V_per_m2": 3.75, "asymmetry": 0.12, "isotope": "2H", "quadrupole_coupling_size_MHz": 0.259, "highest_NQR_line_MHz": 0.202}, "H10": {"Vzz_1e21_V_per_m2": 3.76, "asymmetry": 0.12, "isotope": "2H", "quadrupole_coupling_size_MHz": 0.26, "highest_NQR_line_MHz": 0.203}, "H11": {"Vzz_1e21_V_per_m2": 2.68, "asymmetry": 0.07, "isotope": "2H", "quadrupole_coupling_size_MHz": 0.185, "highest_NQR_line_MHz": 0.142}, "H12": {"Vzz_1e21_V_per_m2": 2.82, "asymmetry": 0.06, "isotope": "2H", "quadrupole_coupling_size_MHz": 0.195, "highest_NQR_line_MHz": 0.149}, "H13": {"Vzz_1e21_V_per_m2": 2.8, "asymmetry": 0.02, "isotope": "2H", "quadrupole_coupling_size_MHz": 0.194, "highest_NQR_line_MHz": 0.147}, "Zn": {"Vzz_1e21_V_per_m2": 4.06, "asymmetry": 0.84, "isotope": "67Zn", "quadrupole_coupling_size_MHz": 12.0, "highest_NQR_line_MHz": 3.25}, "C1": {"Vzz_1e21_V_per_m2": 3.29, "asymmetry": 0.17}, "C2": {"Vzz_1e21_V_per_m2": 2.38, "asymmetry": 0.87}, "C3": {"Vzz_1e21_V_per_m2": 2.38, "asymmetry": 0.79}, "C4": {"Vzz_1e21_V_per_m2": 3.2, "asymmetry": 0.16}, "C5": {"Vzz_1e21_V_per_m2": 4.03, "asymmetry": 0.05}, "C6": {"Vzz_1e21_V_per_m2": 2.56, "asymmetry": 0.82}, "C7": {"Vzz_1e21_V_per_m2": 2.54, "asymmetry": 0.83}, "C8": {"Vzz_1e21_V_per_m2": 4.16, "asymmetry": 0.06}, "C9": {"Vzz_1e21_V_per_m2": 3.32, "asymmetry": 0.11}, "C10": {"Vzz_1e21_V_per_m2": 3.11, "asymmetry": 0.17}, "C11": {"Vzz_1e21_V_per_m2": 3.41, "asymmetry": 0.25}, "C12": {"Vzz_1e21_V_per_m2": 3.32, "asymmetry": 0.07}, "C13": {"Vzz_1e21_V_per_m2": 3.39, "asymmetry": 0.85}, "C14": {"Vzz_1e21_V_per_m2": 2.98, "asymmetry": 0.76}, "C15": {"Vzz_1e21_V_per_m2": 4.01, "asymmetry": 0.05}, "O1": {"Vzz_1e21_V_per_m2": 12.7, "asymmetry": 0.07, "isotope": "17O", "quadrupole_coupling_size_MHz": 7.89, "highest_NQR_line_MHz": 2.36}, "O2": {"Vzz_1e21_V_per_m2": -14.0, "asymmetry": 0.83, "isotope": "17O", "quadrupole_coupling_size_MHz": 8.66, "highest_NQR_line_MHz": 2.35}, "O3": {"Vzz_1e21_V_per_m2": 14.3, "asymmetry": 0.17, "isotope": "17O", "quadrupole_coupling_size_MHz": 8.82, "highest_NQR_line_MHz": 2.63}, "O4": {"Vzz_1e21_V_per_m2": 14.1, "asymmetry": 0.35, "isotope": "17O", "quadrupole_coupling_size_MHz": 8.7, "highest_NQR_line_MHz": 2.55}, "O5": {"Vzz_1e21_V_per_m2": 13.2, "asymmetry": 0.06, "isotope": "17O", "quadrupole_coupling_size_MHz": 8.17, "highest_NQR_line_MHz": 2.45}, "S": {"Vzz_1e21_V_per_m2": -3.15, "asymmetry": 0.93, "isotope": "33S", "quadrupole_coupling_size_MHz": 5.29, "highest_NQR_line_MHz": 3.0}}}, "structure": {"cell": {"a": 9.625, "b": 9.469, "c": 9.946, "alpha": 106.23, "beta": 117.82, "gamma": 100.73}, "sites": [["N", "2i", 0, 0.2482, 0.2442], ["N", "2i", 0.1816, 0.5503, 0.4428], ["N", "2i", 0.2013, 0.0928, 0.3121], ["H", "2i", -0.0159, 0.869, 0.4613], ["H", "2i", 0.0598, 0.6408, 0.0837], ["H", "2i", 0.151, 0.2312, 0.982], ["H", "2i", 0.1948, 0.4084, 0.7435], ["H", "2i", 0.2945, 0.9412, 0.657], ["H", "2i", 0.3136, 0.1061, 0.0335], ["H", "2i", 0.33, 0.6403, 0.9208], ["H", "2i", 0.3627, 0.8068, 0.2948], ["H", "2i", 0.3648, 0.2704, 0.889], ["H", "2i", 0.3629, 0.252, 0.7291], ["H", "2i", 0.4114, 0.7239, 0.6359], ["H", "2i", 0.4443, 0.102, 0.4433], ["H", "2i", 0.4748, 0.9271, 0.0859], ["Zn", "2i", 0.2582, 0.3501, 0.4068], ["C", "2i", 0.0184, 0.1606, 0.8894], ["C", "2i", 0.0143, 0.5125, 0.3373], ["C", "2i", 0.0374, 0.0031, 0.1938], ["C", "2i", 0.0601, 0.3751, 0.6584], ["C", "2i", 0.0412, 0.7807, 0.4577], ["C", "2i", 0.0767, 0.9089, 0.8441], ["C", "2i", 0.0864, 0.6562, 0.7779], ["C", "2i", 0.0993, 0.7677, 0.1478], ["C", "2i", 0.2134, 0.82, 0.5655], ["C", "2i", 0.2505, 0.9786, 0.9632], ["C", "2i", 0.2593, 0.7166, 0.8989], ["C", "2i", 0.269, 0.861, 0.2677], ["C", "2i", 0.2783, 0.7008, 0.554], ["C", "2i", 0.3139, 0.0231, 0.348], ["C", "2i", 0.3404, 0.8796, 0.9911], ["O", "2i", 0.2745, 0.5251, 0.1513], ["O", "2i", 0.325, 0.192, 0.7787], ["O", "2i", 0.392, 0.3751, 0.309], ["O", "2i", 0.4261, 0.3705, 0.6318], ["O", "2i", 0.46, 0.3993, 0.1112], ["S", "2i", 0.4197, 0.4813, 0.2286]], "relaxed_in": "r²SCAN+rVV10", "starting_structure": "a measured one from the Crystallography Open Database"}, "ground_state": {"method": "r²SCAN+rVV10", "program": "dft", "energy_above_hull_meV_per_atom": 208, "magnetic_order": "none"}, "notes_on_the_results": {"notes": ["By Löwdin's projections, N1's p orbital along the axis of Vzz holds 1.58 electrons, and the two across it 1.21 each on average; N2's p orbital along the axis of Vzz holds 1.58 electrons, and the two across it 1.20 each on average; N3's p orbital along the axis of Vzz holds 1.60 electrons, and the two across it 1.19 each on average. These counts move charge from anions to cations, so they compare only between sites with like neighbours, and to about 0.03 electron. In our tests such counts followed large changes of a gradient, but not always those of about 10%.", "Where the asymmetry is near 1, Vzz's sign and axis say little.", "The remaining notes are on the crystal's structure and ground state.", "Its volume ends 6% smaller than in the measured structure from which it began. The calculation leaves out thermal and zero-point expansion."]}, "run_times": {"this_property": ["r²SCAN+rVV10 single point with electric field gradients (76 atoms, 4×4×4 k-mesh): 41 s on 16 vCPUs (Intel Xeon).", "r²SCAN+rVV10 single point (76 atoms, 4×4×4 k-mesh): 95 s on 16 vCPUs (Intel Xeon).", "Together these used 36 vCPU-minutes."]}}